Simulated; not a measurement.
{"formula": "Ca2(C2O4)Cl2·2H2O", "space_group": "C2/m", "property": "point defect", "of": {"defect": "Ca vacancy"}, "method": {"name": "HSE06 supercell at one k-point, with the atoms held where r²SCAN left them after a search in PBEsol, and corrected for its size", "program": "VASP 6.6.1, with our DFT code for the band gap and the permittivities, and pydefect 0.10.1 for the correction"}, "notes": ["Charges from +4 to −2 were calculated, in a supercell of 64 atoms whose images lie 9.8 Å apart. There, at one mean-value k-point, away from Γ, VASP relaxed 22 defect structures with PBEsol, and then, with r²SCAN, the best at each charge that the defect held. A relaxation stops, often at its first step in the second functional, once it is predicted to gain under 4 meV more in the first or 8 meV in the second, and that gain is counted. One that runs out of steps may have up to 50 meV left. The size correction (after Kumagai and Oba) uses a static permittivity of 5.9 to 6.7 by axis.", "Only the nearest neighbours are listed, so longer bonds may be left out.", "The remaining notes are on the crystal's structure and ground state.", "The gap in r²SCAN is typically 20 to 30% too narrow, by our tests."], "caution": "Some of these results are doubtful; see the notes after them.", "values": {"host_band_gap_eV": 5.26, "stable_charges": null, "transition_levels": [{"charges": "+4/+2", "above_valence_band_eV": null, "below_conduction_band_eV": null}, {"charges": "+2/0", "above_valence_band_eV": null, "below_conduction_band_eV": null}, {"charges": "0/-2", "above_valence_band_eV": 2.87, "below_conduction_band_eV": 2.39}]}, "structure": {"cell": {"a": 9.779, "b": 7.346, "c": 6.931, "beta": 130.84}, "sites": [["Ca", "4i", 0.1364, 0, 0.8866], ["H", "8j", 0.0903, 0.2722, 0.5282], ["C", "4g", 0, 0.3942, 0], ["O", "4h", 0, 0.1895, 0.5], ["O", "8j", 0.1108, 0.3178, 0.9916], ["Cl", "4i", 0.2362, 0, 0.3784]], "relaxed_in": "r²SCAN", "starting_structure": "a measured one from the Crystallography Open Database"}, "ground_state": {"method": "r²SCAN", "program": "our DFT code", "energy_above_hull_meV_per_atom": 2, "magnetic_order": "none"}, "notes_on_the_results": {"notes": ["VASP then ran HSE06 on seven of the defect's structures and on the perfect cell, with the atoms held. Those are the states that were stable in r²SCAN or might become so, and the hybrid hasn't tested any other charge. The valence-band top is the perfect cell's highest level, moved by r²SCAN's step from its k-point to the true top, and the gap of 5.3 eV is HSE06's by our DFT code.", "The study in r²SCAN has these doubts. At a charge of +4, but for the move of the valence-band top to HSE06's, holes are bound hardly more deeply than in the perfect crystal, if at all, and may lie on the host. So that charge isn't counted. At a charge of +2, but for the move of the valence-band top to HSE06's, holes are bound hardly more deeply than in the perfect crystal, if at all, and may lie on the host. So that charge isn't counted. Two or more of the vacancy's holes can bond the anions around it in many ways, and the search began from few of those. In our tests on cations' vacancies a wider one lowered some states by over 1 eV, and changed the stable charges of 25 of 38, mostly by adding a positive one low in the gap. So at the charges that hold that many holes the energy may be too high, and a stable charge or a level may be missing or wrong. Whether a charge more positive than 0 is stable isn't known, since that turns on an energy that this method can't give. The hybrid ran only on its structures, so a level beside a charge of +4 and +2 isn't settled here either.", "As the Fermi level rises through the gap, the defect's charge seems to go from +4 to +2, then 0, then −2. (+4/+2) isn't settled, and came out 1.39 eV above the valence-band top and 3.87 eV below the conduction-band bottom. It takes more than one electron at once (negative U), and there the charge +3 lies 1.11 eV higher. (+2/0) isn't settled, and came out 1.77 eV above the valence-band top and 3.49 eV below the conduction-band bottom. It takes more than one electron at once (negative U), and there the charge +1 lies 1.39 eV higher. (0/−2) lies 2.87 eV above the valence-band top and 2.39 eV below the conduction-band bottom. It takes more than one electron at once (negative U), and there the charge −1 lies 0.82 eV higher.", "Counting from the valence-band top, the study from r²SCAN's energies, in the same gap, has (+4/+2) at 1.39 eV; (+2/0) at 1.74 eV; (0/−2) at 2.84 eV. Not all of that study's levels are settled.", "At a charge of 0, its 6 nearest O (at first 2.43 to 2.51 Å away) move about 0.1 Å outwards, and its 2 nearest Cl (at first 2.81 to 2.87 Å away) move about 0.2 Å outwards. At a charge of −2, its 6 nearest O (at first 2.43 to 2.51 Å away) move about 0.15 Å outwards, and its 2 nearest Cl (at first 2.81 to 2.87 Å away) move about 0.25 Å outwards. At a charge of +2, one H atom nearby moves 1.3 Å towards the site, and then has 1 O at 0.97 Å. At a charge of +4, its 6 nearest O (at first 2.43 to 2.51 Å away) move by under 0.05 Å on average, and its 2 nearest Cl (at first 2.81 to 2.87 Å away) move about 0.1 Å outwards.", "At a charge of +4, +3 and 0 at least one starting structure didn't settle, or rearranged the whole cell, and is left out.", "HSE06 often makes so wide a gap too narrow, by a few tenths of an eV or, in the widest, by over 2 eV, so levels may lie further from one edge or both than is given, and one just inside the true gap may be missed."], "on_the_method": {"known_error": "This sort of defect wasn't checked systematically, but donors' levels deeper than 0.1 eV were 0.3 eV from measured ones on average, and anion vacancies' 0.5 eV."}}, "run_times": {"this_property": ["Our DFT code, r²SCAN single point (16 atoms, 45 k-points): 8 s on 4 vCPUs (AMD EPYC).", "Our DFT code, HSE06 single point with band energies (16 atoms, 3×3×3 k-mesh, bands at 5 k-points): 40 s on 16 vCPUs (AMD EPYC).", "Our DFT code, r²SCAN single point with band energies (16 atoms, 100 k-points, bands at 4 k-points): 12 s on 4 vCPUs (AMD EPYC).", "Our DFT code, r²SCAN DFPT Γ-point phonons, permittivity and Born charges with their ground state (16 atoms, 45 k-points, further k-points of its own for the field's response): 18 s on 16 vCPUs (AMD EPYC).", "pydefect, finite-size charge corrections, 33 runs: 2 to 3 s each on 4 vCPUs, summing to 72 s.", "Its runs, timed or not, include those on the perfect crystal, and the semilocal search for the defect's structures."]}}